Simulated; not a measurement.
{"formula": "Sr2Rh4CuSb3", "space_group": "P-4m2", "property": "relaxed structure and formation energy", "method": {"name": "r²SCAN", "program": "dft", "known_error": "On compounds other than oxides and halides in our tests, it missed measured formation enthalpies by 0.06 eV per atom and volumes by 1.6% on average. Its competing phases and elements may have used any of our builds. Put on one zero, their energies agreed within 0.13 meV per atom in nine of ten, but about one magnetic run in fifty ended in another state."}, "notes": ["A learned potential took the relaxation's first steps, and DFT finished it. No distortion of lower symmetry was looked for, except any that an order of spins or orbitals brings, so the crystal may be unstable against one.", "The values with spin–orbit coupling rest on a further run, with no atom moved. All the others leave it out.", "The hull is built from a list of measured and predicted phases of these elements, in the same method. Most of those were relaxed by a learned potential and then loosely by DFT, which in a few left the potential's cell as it was.", "In our tests the cohesive energies of 22 transition metals missed by 0.4 eV per atom on average, and a compound carries its elements' errors in proportion.", "The states at the Fermi level are averaged over about 0.1 eV.", "A label such as Rh1 counts that element's sites, in the structure's order.", "The formation energy is relative to fcc Sr (ferromagnetic in r²SCAN, unlike the real metal; the moments lower that metal by about 8 meV per Sr atom), fcc Rh, fcc Cu and rhombohedral Sb.", "Our list of phases has no other structure of this formula, so none was compared."], "values": {"formation_energy_eV_per_atom": -0.671, "energy_above_hull_meV_per_atom": 0, "cohesive_energy_eV_per_atom": 4.36, "band_gap_eV": 0.0, "states_at_fermi_level_per_eV_per_atom": 0.62, "unenhanced_sommerfeld_coefficient_mJ_per_K2_per_mol_of_atoms": 1.45, "density_g_per_cm3": 8.07, "volume_Å3_per_atom": 20.9, "magnetic_order": "none", "formation_energy_with_spin_orbit_eV_per_atom": -0.667, "band_gap_with_spin_orbit_eV": 0.0, "states_at_fermi_level_with_spin_orbit_per_eV_per_atom": 0.62, "dimensions_of_bonding": 3, "is_polar": false, "nearest_neighbours_Å": {"Rh–Cu": 2.58, "Rh–Sb": 2.58, "Sr–Rh": 3.35}, "neighbours": {"Sr": "8 Rh (4 at 3.35 and 4 at 3.57 Å), 2 Cu at 3.40 Å and 6 Sb at 3.40 Å", "Rh1 and Rh2": "4 Sb at 2.63 Å, 4 Rh at 3.11 Å and 4 Sr at 3.57 Å", "Rh3": "2 Cu at 2.58 Å, 3 Sb (2 at 2.58 and 1 at 2.60 Å) and 4 Sr at 3.35 Å", "Cu": "4 Rh at 2.58 Å, 4 Sb at 3.11 Å and 4 Sr at 3.40 Å [distorted cuboctahedron]", "Sb1": "4 Rh at 2.58 Å, 4 Cu at 3.11 Å and 4 Sr at 3.40 Å [distorted cuboctahedron]", "Sb2": "5 Rh (1 at 2.60 and 4 at 2.63 Å) and 4 Sr at 3.40 Å"}, "lowest_mixture_of_other_formulas": [{"formula": "SrRh3Sb2", "space_group": "C2/m", "share_of_atoms": 0.6, "formation_energy_eV_per_atom": -0.67, "structure_is_from": "Alexandria"}, {"formula": "SrRhSb", "space_group": "P2_1/c", "share_of_atoms": 0.3, "formation_energy_eV_per_atom": -0.875, "structure_is_from": "Alexandria"}, {"formula": "Cu", "share_of_atoms": 0.1}], "energy_above_that_mixture_meV_per_atom": -7}, "structure": {"cell": {"a": 4.398, "c": 10.804}, "sites": [["Sr", "2g", 0, 0.5, 0.2606], ["Rh", "1a", 0, 0, 0], ["Rh", "1b", 0.5, 0.5, 0], ["Rh", "2g", 0, 0.5, 0.6253], ["Cu", "1c", 0.5, 0.5, 0.5], ["Sb", "1d", 0, 0, 0.5], ["Sb", "2g", 0, 0.5, 0.8657]], "relaxed_in": "r²SCAN", "before_relaxation": {"source": "a calculated one from the Alexandria database", "space_group": "P-4m2", "cell": {"a": 4.414, "c": 10.985}, "sites": [["Sr", "2g", 0, 0.5, 0.2614], ["Rh", "1a", 0, 0, 0], ["Rh", "1b", 0.5, 0.5, 0], ["Rh", "2g", 0, 0.5, 0.6273], ["Cu", "1c", 0.5, 0.5, 0.5], ["Sb", "1d", 0, 0, 0.5], ["Sb", "2g", 0, 0.5, 0.8656]]}}, "notes_on_the_results": {"notes": ["No lower state came from starting with parallel or opposed spins."]}, "run_times": {"relaxation_and_ground_state": ["The learned potential PET-MAD, first guess at the structure, which DFT may not use (10 atoms): 11 s on 4 vCPUs (Intel Xeon).", "r²SCAN single point, 8 runs: from 14 s (10 atoms, 144 k-points, light settings) to 62 s (20 atoms, 72 k-points, spin-polarised, light settings) on 4 vCPUs (AMD EPYC), summing to 3.6 min.", "r²SCAN single point, 2 runs (20 atoms, 72 k-points, spin-polarised, light settings): 22 to 38 s each on 16 vCPUs (AMD EPYC).", "r²SCAN relaxation (10 atoms, 196 k-points, 5 steps): 13 s on 16 vCPUs (AMD EPYC).", "r²SCAN single point with band energies (10 atoms, 256 k-points, bands at 121 k-points): 16 s on 16 vCPUs (AMD EPYC).", "r²SCAN single point with density of states (10 atoms, 147 k-points, 1,176-point k-mesh for the density of states): 15 s on 16 vCPUs (AMD EPYC).", "r²SCAN+SOC single point with density of states (10 atoms, 147 k-points, 1,176-point k-mesh for the density of states): 50 s on 16 vCPUs (AMD EPYC).", "Together these used 56 vCPU-minutes."]}}